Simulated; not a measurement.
{"series": "A free film of a compound in the phase antipolar orthorhombic (Pbca) with (100) faces, 6 layers of cations thick, at -3% biaxial strain, bare", "what_changes": "the compound", "about": "These values are gathered from the members' own records, and the series may have further members that aren't given here. A pair of members is compared in the methods that have both. The methods disagree on it if two put it in opposite orders, each by more than any stated margin, and it's otherwise too close to tell if one is within that margin. Signs are counted likewise. A percentage is null where the mean size is within the margin. Agreement between methods doesn't show that they're right.", "quantities": [{"quantity": "the film's energy over the compound's usual crystal, in meV per cation", "methods_and_checks": ["Single points, in VASP unless another code is named, on r²SCAN+rVV10 structures that the learned potential PET-MAD searched, at 0 K with static nuclei. One-shot HSE06 is HSE06's energy and levels on r²SCAN+rVV10's orbitals, without self-consistency. r²SCAN+rVV10's bare surface energies, as means over Wulff shapes, against 17 measured on oxides, nearly all by calorimetry on powders: 28% off on average (our mark is 25%), and 7 are too large in size; the changes between them are 79% off (mark 50%), and 37 of 49 go the right way. This missed our marks. The measurements disagree too: monoclinic ZrO2 has 3.45 J/m² by its heat of solution (Radha et al., 2009), and 1.93 by that of adsorbing water (Drazin and Castro, 2015). r²SCAN+rVV10's shifts of the outer atoms, against 18 from diffraction on TiO2, Al2O3, MgO and ZnO: 64% off on average (our mark is 40%), and 12 are too large in size; 16 of 18 have the right sign. This missed our marks. A search with twice the effort, from another seed, found a lower form, by over 0.02 J/m², in 0 of 40 bare films that keep their phase. The largest gain was 0.00 J/m², or 0% of their mean surface energy. The records give the forms so found, but a film with no such start may have missed as much."], "members": [{"member": "HfO2", "note": "A film that we count as having left this phase is 0.46 J/m² lower in r²SCAN+rVV10. Any faces with which it leaves its phase are passed over, so its faces needn't be those that it has at other thicknesses. It may be partway to the polar orthorhombic (Pca2₁) phase, whose crystal, turned and evenly strained, fits its middle better than its own does: the atoms are a root-mean-square 0.23 Å off, against 0.25. It lies on another cut of the crystal than the one that breaks the fewest bonds, on which it ended higher or left its phase. Like films may lie on either cut, and a difference between them can be mainly due to that. Though it passes our marks, it may lie between the polar and antipolar phases, so its energy and stress aren't counted as its faces' own.", "r²SCAN+rVV10": 702.8, "r²SCAN": 652.6, "PBEsol": 616.0, "LDA": 654.7, "one-shot HSE06": 612.8, "HSE06": 611.1}, {"member": "ZrO2", "note": "A film that we count as having left this phase is 0.41 J/m² lower in r²SCAN+rVV10. Any faces with which it leaves its phase are passed over, so its faces needn't be those that it has at other thicknesses. It may be partway to the polar orthorhombic (Pca2₁) phase, whose crystal, turned and evenly strained, fits its middle better than its own does: the atoms are a root-mean-square 0.22 Å off, against 0.25. It lies on another cut of the crystal than the one that breaks the fewest bonds, on which it ended higher or left its phase. Like films may lie on either cut, and a difference between them can be mainly due to that. Though it passes our marks, it may lie between the polar and antipolar phases, so its energy and stress aren't counted as its faces' own.", "r²SCAN+rVV10": 633.4, "r²SCAN": 586.4, "PBEsol": 552.6, "LDA": 593.9, "one-shot HSE06": 554.9, "HSE06": 555.1}, {"member": "Hf0.5Zr0.5O2", "note": "A film that we count as having left this phase is 0.47 J/m² lower in r²SCAN+rVV10. Any faces with which it leaves its phase are passed over, so its faces needn't be those that it has at other thicknesses. It may be partway to the polar orthorhombic (Pca2₁) phase, whose crystal, turned and evenly strained, fits its middle better than its own does: the atoms are a root-mean-square 0.23 Å off, against 0.25. It lies on another cut of the crystal than the one that breaks the fewest bonds, on which it ended higher or left its phase. Like films may lie on either cut, and a difference between them can be mainly due to that. Though it passes our marks, it may lie between the polar and antipolar phases, so its energy and stress aren't counted as its faces' own.", "r²SCAN+rVV10": 665.8, "r²SCAN": 617.1, "PBEsol": 582.7, "LDA": 622.8, "one-shot HSE06": 581.8, "HSE06": 581.0}], "agreement": {"margin": 3.0, "all methods": {"on_each_member's_sign": {"agree": 3, "disagree": 0}, "on_each_pair's_order": {"agree": 3, "disagree": 0}}, "r²SCAN against r²SCAN+rVV10": {"on_each_member's_sign": {"agree": 3, "disagree": 0}, "on_each_pair's_order": {"agree": 3, "disagree": 0}, "mean_difference": -48.6, "mean_absolute_difference_as_percent_of_the_mean_size": 7.3, "mean_absolute_difference_in_changes_between_members_as_percent_of_their_mean_size": 4.6}, "PBEsol against r²SCAN+rVV10": {"on_each_member's_sign": {"agree": 3, "disagree": 0}, "on_each_pair's_order": {"agree": 3, "disagree": 0}, "mean_difference": -83.6, "mean_absolute_difference_as_percent_of_the_mean_size": 12.5, "mean_absolute_difference_in_changes_between_members_as_percent_of_their_mean_size": 8.6}, "LDA against r²SCAN+rVV10": {"on_each_member's_sign": {"agree": 3, "disagree": 0}, "on_each_pair's_order": {"agree": 3, "disagree": 0}, "mean_difference": -43.5, "mean_absolute_difference_as_percent_of_the_mean_size": 6.5, "mean_absolute_difference_in_changes_between_members_as_percent_of_their_mean_size": 12.4}, "one-shot HSE06 against r²SCAN+rVV10": {"on_each_member's_sign": {"agree": 3, "disagree": 0}, "on_each_pair's_order": {"agree": 3, "disagree": 0}, "mean_difference": -84.2, "mean_absolute_difference_as_percent_of_the_mean_size": 12.6, "mean_absolute_difference_in_changes_between_members_as_percent_of_their_mean_size": 16.6}, "HSE06 against r²SCAN+rVV10": {"on_each_member's_sign": {"agree": 3, "disagree": 0}, "on_each_pair's_order": {"agree": 3, "disagree": 0}, "mean_difference": -84.9, "mean_absolute_difference_as_percent_of_the_mean_size": 12.7, "mean_absolute_difference_in_changes_between_members_as_percent_of_their_mean_size": 19.3}}}, {"quantity": "the film's gap, in eV", "methods_and_checks": ["Single points, in VASP unless another code is named, on r²SCAN+rVV10 structures that the learned potential PET-MAD searched, at 0 K with static nuclei. One-shot HSE06 is HSE06's energy and levels on r²SCAN+rVV10's orbitals, without self-consistency. The crystals' ionisation energies in HSE06, one-shot or self-consistent, against 9 from photoemission on oxides and GaN: 7% off on average (our mark is 10%), and 3 are too large in size; the changes between them are 71% off (mark 50%), and 24 of 27 go the right way. This missed our marks. A search with twice the effort, from another seed, found a lower form, by over 0.02 J/m², in 0 of 40 bare films that keep their phase. The largest gain was 0.00 J/m², or 0% of their mean surface energy. The records give the forms so found, but a film with no such start may have missed as much. One-shot gaps are wider than self-consistent ones by 10% in TiO2, 32% in CeO2, and within 5% of them in our other compounds that had both."], "members": [{"member": "HfO2", "note": "A film that we count as having left this phase is 0.46 J/m² lower in r²SCAN+rVV10. Any faces with which it leaves its phase are passed over, so its faces needn't be those that it has at other thicknesses. It may be partway to the polar orthorhombic (Pca2₁) phase, whose crystal, turned and evenly strained, fits its middle better than its own does: the atoms are a root-mean-square 0.23 Å off, against 0.25. It lies on another cut of the crystal than the one that breaks the fewest bonds, on which it ended higher or left its phase. Like films may lie on either cut, and a difference between them can be mainly due to that. Though it passes our marks, it may lie between the polar and antipolar phases, so its energy and stress aren't counted as its faces' own.", "r²SCAN+rVV10": 4.31, "one-shot HSE06": 5.56, "HSE06": 5.45}, {"member": "ZrO2", "note": "A film that we count as having left this phase is 0.41 J/m² lower in r²SCAN+rVV10. Any faces with which it leaves its phase are passed over, so its faces needn't be those that it has at other thicknesses. It may be partway to the polar orthorhombic (Pca2₁) phase, whose crystal, turned and evenly strained, fits its middle better than its own does: the atoms are a root-mean-square 0.22 Å off, against 0.25. It lies on another cut of the crystal than the one that breaks the fewest bonds, on which it ended higher or left its phase. Like films may lie on either cut, and a difference between them can be mainly due to that. Though it passes our marks, it may lie between the polar and antipolar phases, so its energy and stress aren't counted as its faces' own.", "r²SCAN+rVV10": 4.02, "one-shot HSE06": 5.23, "HSE06": 5.12}, {"member": "Hf0.5Zr0.5O2", "note": "A film that we count as having left this phase is 0.47 J/m² lower in r²SCAN+rVV10. Any faces with which it leaves its phase are passed over, so its faces needn't be those that it has at other thicknesses. It may be partway to the polar orthorhombic (Pca2₁) phase, whose crystal, turned and evenly strained, fits its middle better than its own does: the atoms are a root-mean-square 0.23 Å off, against 0.25. It lies on another cut of the crystal than the one that breaks the fewest bonds, on which it ended higher or left its phase. Like films may lie on either cut, and a difference between them can be mainly due to that. Though it passes our marks, it may lie between the polar and antipolar phases, so its energy and stress aren't counted as its faces' own.", "r²SCAN+rVV10": 4.11, "one-shot HSE06": 5.34, "HSE06": 5.24}], "agreement": {"margin": 0.05, "all methods": {"on_each_member's_sign": {"agree": 3, "disagree": 0}, "on_each_pair's_order": {"agree": 3, "disagree": 0}}, "one-shot HSE06 against r²SCAN+rVV10": {"on_each_member's_sign": {"agree": 3, "disagree": 0}, "on_each_pair's_order": {"agree": 3, "disagree": 0}, "mean_difference": 1.23, "mean_absolute_difference_as_percent_of_the_mean_size": 29.7, "mean_absolute_difference_in_changes_between_members_as_percent_of_their_mean_size": 13.8}, "HSE06 against r²SCAN+rVV10": {"on_each_member's_sign": {"agree": 3, "disagree": 0}, "on_each_pair's_order": {"agree": 3, "disagree": 0}, "mean_difference": 1.12, "mean_absolute_difference_as_percent_of_the_mean_size": 27.1, "mean_absolute_difference_in_changes_between_members_as_percent_of_their_mean_size": 13.8}}}]}